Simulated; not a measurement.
{"formula": "TaIr", "space_group": "Pmma", "property": "plasma frequency and Fermi velocity", "method": {"name": "r²SCAN", "program": "The DFT code and BoltzTraP2 26.3.1", "known_error": "In our tests on 28 metals, its plasma frequencies missed the measured ones by 13% in the median and were mostly too high, most of all in the magnets Fe and FeSn, at 1.7 and 2.6 times the measured."}, "notes": ["BoltzTraP2 interpolated the bands from 1292 irreducible k-points. The sums over the Fermi surface are at 300 K, without spin–orbit coupling. The plasma frequency is Drude's, unscreened. All electrons are taken to have one mean free path λ, which isn't calculated. Correlations that make electrons heavier are left out.", "The remaining notes are on the crystal's structure and ground state.", "A real form can lie above another if it is made at high pressure or temperature. DFT can also misrank two forms, as r²SCAN puts rutile above anatase, and hcp Co above bcc."], "values": {"plasma_frequency_eV": 5.34, "rms_fermi_velocity_1e5_m_per_s": 4.99, "resistivity_times_mean_free_path_1e-16_ohm_m2": 9.15, "lowest_plasma_frequency_eV": 4.26, "highest_plasma_frequency_eV": 6.33, "resistivity_times_mean_free_path_along_best_axis_1e-16_ohm_m2": 6.55, "resistivity_times_mean_free_path_along_worst_axis_1e-16_ohm_m2": 13.0}, "structure": {"cell": {"a": 13.768, "b": 2.863, "c": 4.826}, "sites": [["Ta", "2e", 0.25, 0, 0.055], ["Ta", "4i", 0.0858, 0, 0.6756], ["Ir", "2f", 0.25, 0.5, 0.5439], ["Ir", "4j", 0.0819, 0.5, 0.1776]], "relaxed_in": "r²SCAN", "starting_structure": "a measured one from the Crystallography Open Database"}, "ground_state": {"method": "r²SCAN", "program": "dft", "energy_above_hull_meV_per_atom": 10, "magnetic_order": "none"}, "notes_on_the_results": {"notes": ["The plasma frequency is 6.33 eV along b, 5.23 along c and 4.26 along a, with a root mean square of 5.34.", "The resistivity times λ is 6.55 × 10⁻¹⁶ Ω m² along b, 10.2 along c and 13.0 along a, with a harmonic mean of 9.15.", "The remaining notes are on the crystal's structure and ground state.", "The crystal lies 10 meV per atom above another structure of this formula, one built by analogy in space group Cmcm."]}, "run_times": {"this_property": ["r²SCAN single point with band energies, 8 runs (12 atoms, 224 k-points): from 14 s (bands at 90 k-points) to 72 s (bands at 646 k-points) on 16 vCPUs, summing to 5.6 min.", "BoltzTraP2, band interpolation and Boltzmann transport, 4 runs (12 atoms, 16 bands): from 9 s (495 irreducible k-points) to 14 s (1,292 irreducible k-points) on 4 vCPUs (Intel Xeon), summing to 44 s.", "Together these used 92 vCPU-minutes."]}}